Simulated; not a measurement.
{"formula": "Sr5Si2As", "space_group": "I4/mcm", "property": "magnetic moments under pressure", "method": {"name": "r²SCAN, from cells of slightly less and more volume with the shape and atoms relaxed, at 0 K", "program": "dft", "known_error": "In our tests of r²SCAN on three strongly magnetic metals, the net moment's fall with pressure was within 12% of the measured one in two of them, but three times too small in YFe₂, and in 29 crystals whose d ln m/d ln V was 1 or more, another meta-GGA found no magnetic order in half, and typically differed by a factor of two in the rest."}, "caution": "The crystal's structure or ground state is in some doubt; see the notes after the results.", "values": {"log_moment_slope_with_log_volume": -0.17, "hydrostatic_bulk_modulus_GPa": 35.6}, "structure": {"cell": {"a": 8.127, "c": 15.306}, "sites": [["Sr", "4c", 0, 0, 0], ["Sr", "16l", 0.1745, 0.6745, 0.1433], ["Si", "8h", 0.3908, 0.8908, 0], ["As", "4a", 0, 0, 0.25]], "relaxed_in": "r²SCAN", "starting_structure": "a calculated one from the Alexandria database"}, "ground_state": {"method": "r²SCAN", "program": "dft", "energy_above_hull_meV_per_atom": 10, "magnetic_order": "ferromagnetic", "kind_of_order_is_decided_in_this_method": false}, "notes_on_the_results": {"notes": ["With 2% less and more volume (steps of 0.02 in ln V), and the shape and atoms relaxed, in the same magnetic order, the pressure changes by +0.74 and −0.69 GPa, which is a bulk modulus of 35.6 GPa. Each 1% of volume changes a by 0.27% and c by 0.46%.", "The integral of the spin density's size, which is 0.12 μB per atom, changes by +0.30% when squeezed and by −0.36% when stretched, so d ln m/d ln V is −0.17. The net moment changes by +0.002 and −0.002 μB per formula unit.", "The remaining notes are on the crystal's structure and ground state.", "The magnetic order is undecided, since a rougher run with opposed spins, which are slight within the atomic spheres, ended near or below parallel spins and wasn't followed up. DFT often gives a metal weak moments that the real one lacks, so this one's may not be real."]}, "run_times": {"this_property": ["r²SCAN relaxation in a fixed cell, 5 runs (16 atoms, 200 k-points, spin-polarised): from 20 s (1 step) to 41 s (3 steps) on 16 vCPUs (AMD EPYC), summing to 2.3 min."]}}